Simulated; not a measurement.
{"formula": "KNp2Cl8", "space_group": "P-1", "property": "relaxed structure and formation energy", "method": {"name": "r²SCAN+rVV10", "program": "dft", "known_error": "On compounds of Pa to Cm in our tests, with or without rVV10, it missed over 50 measured formation enthalpies by 0.07 to 0.08 eV per atom and 147 volumes by 2.2% on average."}, "notes": ["A learned potential took the relaxation's first steps, and DFT finished it. No distortion of lower symmetry was looked for, except any that an order of spins or orbitals brings, so the crystal may be unstable against one.", "The values with spin–orbit coupling rest on a further run, with no atom moved and the spins started along c. All the others leave it out. With Pa to Cm we haven't tested the coupling's effect on the formation energy against measurement, and it can differ much between functionals and between programs.", "The hull is built from a list of measured and predicted phases of these elements, in the same method. Most of those were relaxed by a learned potential and then loosely by DFT, which in a few left the potential's cell as it was.", "In our tests the cohesive energies of Th to Cm missed by up to 1 eV per atom.", "The states at the Fermi level are averaged over about 0.1 eV.", "A label such as Cl1 counts that element's sites, in the structure's order.", "The formation energy is relative to bcc K, α-Np and Cl₂ molecules.", "Our list of phases has no other structure of this formula, so none was compared.", "A partly filled 5f shell has several states in r²SCAN, and a calculation can end in one that is up to 0.1 eV per atom above the lowest, with another gap and another ranking of the magnetic orders. An order of the 5f electrons can distort a crystal far more here than it really does: in our tests it strained a cubic one by 3.5%.", "The moments on neptunium are the spins alone, without the orbital moment, which opposes the spin and is usually as large or larger. The real moments on neptunium, and their order, may be quite different, or they may vanish.", "Neptunium has no stable isotope, so this crystal is radioactive.", "r²SCAN+rVV10 can give a metal moments that are too large, or that the real one lacks, and can choose the wrong order."], "caution": "Some of these results are doubtful; see the notes after them.", "structure": {"cell": {"a": 5.405, "b": 7.229, "c": 7.787, "alpha": 111.81, "beta": 94.48, "gamma": 97.23}, "sites": [["K", "1a", 0, 0, 0], ["Np", "2i", 0.4912, 0.6739, 0.3151], ["Cl", "2i", 0.0064, 0.7103, 0.2235], ["Cl", "2i", 0.2164, 0.3791, 0.4066], ["Cl", "2i", 0.3604, 0.9324, 0.6475], ["Cl", "2i", 0.4624, 0.6969, 0.9522]], "relaxed_in": "r²SCAN+rVV10", "before_relaxation": {"source": "a calculated one from the Alexandria database", "space_group": "C2/m", "cell": {"a": 8.541, "b": 12.725, "c": 5.451, "beta": 100.01}, "sites": [["K", "2a", 0, 0, 0], ["Np", "4h", 0, 0.3208, 0.5], ["Cl", "4g", 0, 0.2618, 0], ["Cl", "4i", 0.4007, 0, 0.2241], ["Cl", "8j", 0.1911, 0.138, 0.5754]]}}, "values": {"formation_energy_eV_per_atom": -2.359, "energy_above_hull_meV_per_atom": 2, "cohesive_energy_eV_per_atom": 4.29, "band_gap_eV": 0.0, "states_at_fermi_level_per_eV_per_atom": 0.48, "unenhanced_sommerfeld_coefficient_mJ_per_K2_per_mol_of_atoms": 1.14, "density_g_per_cm3": 4.77, "volume_Å3_per_atom": 25.23, "magnetic_order": "ferromagnetic", "kind_of_order_is_decided_in_this_method": false, "net_moment_μB_per_formula_unit": 7.0, "formation_energy_with_spin_orbit_eV_per_atom": -2.339, "band_gap_with_spin_orbit_eV": 0.0, "states_at_fermi_level_with_spin_orbit_per_eV_per_atom": 0.55, "dimensions_of_bonding": 3, "is_polar": false, "nearest_neighbours_Å": {"Np–Cl": 2.73, "K–Cl": 3.18}, "neighbours": {"K": "10 Cl at 3.18 to 3.48 Å [2 more Cl at 4.10 Å]", "Np": "8 Cl at 2.73 to 2.93 Å [NpCl₈ triangular dodecahedron]", "Cl1": "2 Np at 2.73 and 2.93 Å and 1 K at 3.18 Å", "Cl2": "2 Np at 2.75 and 2.78 Å (108° apart) and 1 K at 3.33 Å", "Cl3": "2 Np at 2.76 and 2.78 Å (109° apart) and 1 K at 3.41 Å", "Cl4": "2 Np at 2.77 and 2.89 Å (110° apart) and 2 K at 3.32 and 3.48 Å"}, "lowest_mixture_of_other_formulas": [{"formula": "K2NpCl6", "space_group": "P2_1/c", "share_of_atoms": 0.409, "formation_energy_eV_per_atom": -2.307, "structure_is_from": "Alexandria"}, {"formula": "NpCl3", "space_group": "P6_3/m", "share_of_atoms": 0.364, "formation_energy_eV_per_atom": -2.533, "structure_is_from": "the Materials Project"}, {"formula": "NpCl4", "space_group": "I4_1/a", "share_of_atoms": 0.227, "formation_energy_eV_per_atom": -2.186, "structure_is_by_analogy": true}], "energy_above_that_mixture_meV_per_atom": 2}, "notes_on_the_results": {"notes": ["The crystal's relaxation began in space group C2/m with 11 atoms in the primitive cell, and didn't keep that symmetry.", "Through its 8 Cl, Np shares edges with 3 Np, and corners with 2 Np. That count leaves out K.", "The NpCl₄ in the mixture lies 5 meV per atom below a measured form, which is in space group I4_1/amd (COD 4031207).", "The magnetic order is undecided, since the lowest states are too close to rank with confidence.", "Any gap is under 0.05 eV. Its Fermi level lies about 0.2 eV above a gap of about 0.4 eV, with 1 electron between them for every 11 atoms, and about 0.2 eV below a gap of about 1.0 eV, with 1 hole between them for every 11 atoms. r²SCAN puts the filled 5f levels of neptunium too high and the empty ones too low, which can close a gap, and then makes its magnetic order unreliable. Such salts are usually insulators, so the real crystal may well have a gap."]}, "run_times": {"relaxation_and_ground_state": ["The learned potential PET-OMat, first guess at the structure, which DFT may not use (11 atoms): 7 s on 4 vCPUs (AMD EPYC).", "r²SCAN+rVV10 single point (11 atoms, 36 k-points, spin-polarised): 1.8 min on 4 vCPUs (Intel Xeon).", "r²SCAN+rVV10 single point, 21 runs (spin-polarised): from 58 s (11 atoms, 96 k-points, light settings) to 14 min (22 atoms, 192 k-points) on 16 vCPUs (Intel Xeon), summing to 1.7 h.", "r²SCAN+rVV10 single point, 2 runs (22 atoms, 192 k-points, spin-polarised): 24 to 29 min each on 32 vCPUs (Intel Xeon).", "r²SCAN+rVV10 relaxation, 2 runs (spin-polarised): 8.3 min (11 atoms, 160 k-points, 11 steps) and 52 min (22 atoms, 192 k-points, 7 steps) on 16 vCPUs (Intel Xeon).", "r²SCAN+rVV10 relaxation, 3 runs (22 atoms, spin-polarised): from 24 min (84 k-points, 11 steps) to 2.7 h (192 k-points, 9 steps) on 32 vCPUs (Intel Xeon), summing to 4.3 h.", "r²SCAN+rVV10 relaxation, with its SCF unconverged, 2 runs (22 atoms, spin-polarised): 2.7 min (84 k-points) and 11 min (80 k-points) on 16 vCPUs.", "r²SCAN+rVV10 single point with band energies, 3 runs (11 atoms, 360 k-points, spin-polarised): from 6.1 min (bands at 52 k-points) to 8.2 min (bands at 30 k-points) on 16 vCPUs (Intel Xeon), summing to 21 min.", "r²SCAN+rVV10 single point with density of states (11 atoms, 84 k-points, 672-point k-mesh for the density of states, spin-polarised): 2.9 min on 16 vCPUs (Intel Xeon).", "r²SCAN+rVV10+SOC single point with density of states (11 atoms, 84 k-points, 672-point k-mesh for the density of states): 9.9 min on 16 vCPUs (Intel Xeon).", "Together these used 223 vCPU-hours."]}}